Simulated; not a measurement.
{"formula": "MgZn7O8", "space_group": "P3m1", "property": "a calculation that gave no result", "of": {"calculation": "a search for hops corrected by DFT", "settings": {"ion": "O", "by": "vacancy", "directions": 1}}, "method": {"name": "a search for hops corrected by DFT, for the crystal as relaxed in r²SCAN", "program": "UPET 0.3.1, and the DFT code"}, "notes": ["The remaining notes are on the crystal's structure and ground state.", "The gap of an oxide of Zn, Cd, In or tetravalent Sn in r²SCAN is often half the real one."], "structure": {"cell": {"a": 6.478, "c": 5.199}, "sites": [["Mg", "1a", 0, 0, 0], ["Zn", "1b", "1/3", "2/3", 0.4987], ["Zn", "3d", 0.5007, 0.4993, 0.998], ["Zn", "3d", 0.8332, 0.1668, 0.5005], ["O", "1a", 0, 0, 0.3792], ["O", "1b", "1/3", "2/3", 0.8799], ["O", "3d", 0.5001, 0.4999, 0.3796], ["O", "3d", 0.8342, 0.1658, 0.8809]], "relaxed_in": "r²SCAN", "starting_structure": "a calculated one from the Materials Project"}, "ground_state": {"method": "r²SCAN", "program": "dft", "energy_above_hull_meV_per_atom": 12, "magnetic_order": "none"}, "notes_on_the_results": {"notes": ["No barrier is given for O by vacancies, since DFT didn't settle the saddle in 10 steps from the learned potential's structure. The search ran in the learned potential PET-MAD, in a supercell of 48 atoms that repeats every 8.3 Å, with the crystal's lattice held. The vacancy is made by removing O²⁻, against a uniform background charge. As the potential relaxes it in this supercell, without DFT, the vacancy is lowest at O2. It is 0.01 eV higher at O3, 0.41 eV higher at O4 and 0.44 eV higher at O1. In r²SCAN, O2 is the lowest, and O3 is 0.06 eV higher, O1 is 0.33 eV higher and O4 is 0.59 eV higher. Energies are counted from the vacancy's lowest form, and the potential's values, in the same supercell, are in brackets. Those values and all of the potential's other figures below come from structures that the potential relaxed and DFT didn't. The vacancy's hops calculated in r²SCAN are one from O3 to O3, of 3.24 Å along a, with its saddle at 1.26 eV (2.75); another from O3 to O3, of 3.24 Å along a, at 1.58 eV (2.74). DFT's steps broke off before they had settled the saddle at 1.58 eV and the saddle at 1.26 eV, so each of those energies is only the last step's, and is no result. The potential's own energies, on structures that it relaxed and DFT didn't, give 2.75 eV in this supercell. DFT has no energy for the saddle that limits the path, so none of its figures counts as a value. In the supercell the potential has 3.81 eV for the saddle that limits its own easiest path, and on the same structures, with no atom moved, a second potential, PET-OMat, has 3.99 eV."]}, "run_times": {"this_calculation": ["The learned potential PET-MAD, relaxations and nudged elastic bands for a vacancy's hops, then single points of the smaller cell in PET-OMat (47 atoms, at least 10 paths, minima and saddles relaxed again with 191 atoms): 20 min on 16 vCPUs (AMD EPYC).", "The learned potential PET-MAD, finite-difference Hessian to precondition DFT's steps, 6 runs (47 atoms): 35 to 44 s each on 4 vCPUs (Intel Xeon), summing to 3.8 min.", "r²SCAN single point, 42 runs (47 atoms, 1 k-point, charged cell): 9 to 28 s each on 4 vCPUs (AMD EPYC), summing to 8.3 min.", "Together these used 6.1 vCPU-hours."]}}